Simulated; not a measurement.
{"formula": "Cs2HgSe2", "space_group": "Pbam", "property": "relaxed structure and ground state", "method": {"name": "optB86b-vdW", "program": "VASP 6.6.1", "in_general": "The crystal is relaxed with density functional theory in VASP, a plane-wave PAW code, using optB86b-vdW, a nonlocal van der Waals functional, with spin. DFT starts from a learned potential's guess (PET-MAD or PET-OMat) where that lies near the starting structure, and from the starting structure too where the guess goes far. A few collinear magnetic orders are tried wherever a moment survives, and the relaxation keeps the starting symmetry unless such an order lowers it. All this is at 0 K, for perfectly ordered crystals, without zero-point energy, spin–orbit coupling or a Hubbard U. VASP gives the energies, forces and stresses, and our own optimiser moves the atoms and the cell, with the stress corrected for the finite cutoff."}, "values": {"volume_Å3_per_atom": 40.05, "density_g_per_cm3": 5.18, "formation_energy_eV_per_atom": -0.922, "band_gap_eV": 1.83, "least_direct_gap_eV": 1.85, "magnetic_order": "none"}, "structure": {"cell": {"a": 8.237, "b": 10.261, "c": 4.739}, "sites": [["Cs", "4g", 0.1082, 0.3308, 0], ["Hg", "2b", 0, 0, 0.5], ["Se", "4h", 0.2254, 0.5932, 0.5]], "relaxed_in": "optB86b-vdW", "starting_structure": "a measured one from the Crystallography Open Database", "before_relaxation": {"space_group": "Pbam", "cell": {"a": 8.185, "b": 10.33, "c": 4.711}, "sites": [["Cs", "4g", 0.1078, 0.3331, 0], ["Hg", "2b", 0, 0, 0.5], ["Se", "4h", 0.2302, 0.5944, 0.5]]}}, "measured": ["Measured at 100 K: a = 8.185 Å, b = 10.330 Å and c = 4.711 Å (Donsbach and Dehnen, Inorganic Chemistry Frontiers, 2016; COD 4349600). The relaxed volume is 0.6% larger. In the measured cell, the relaxed fractional coordinates put every atom within 0.05 Å of its measured place."], "notes_on_the_results": {"notes": ["Relaxed Cs₂HgSe₂: space group Pbam, 10 atoms in the primitive cell, 40.05 Å³ per atom, 5.18 g/cm³", "Neighbours: Cs has 6 Se (2 at 3.67 and 4 at 3.71 Å) [distorted CsSe₆ trigonal prism]. Hg has 2 Se at 2.46 Å (180° apart). Se has 1 Hg at 2.46 Å and 6 Cs (2 at 3.67 and 4 at 3.71 Å). The shortest Cs–Cs distance is 3.90 Å.", "Formation energy: −0.922 eV per atom, from bcc Cs (space group Im-3m), β-Hg (space group I4/mmm; optB86b-vdW puts this form 20 meV per atom lower than α-Hg) and trigonal Se (space group P3_121).", "Magnetism: no moments survive from a start with parallel spins.", "Band gap (optB86b-vdW): 1.83 eV, indirect, from a point near k = (0.35, 0, 0) to Γ. At their nearest, the two edges' k-points lie 0.26 Å⁻¹ apart. The least direct gap is 1.85 eV, at Γ. Here k is in the reciprocal axes of the conventional cell."]}, "run_times": {"this_calculation": ["VASP, optB86b-vdW single point (10 atoms, 12 k-points, spin-polarised, light settings): 57 s on 16 vCPUs (Intel Xeon).", "The learned potential PET-OMat, finite-difference Hessian to precondition DFT's relaxation, 2 runs (10 atoms): 7 to 8 s each on 4 vCPUs (AMD EPYC).", "VASP, optB86b-vdW relaxation, 2 runs (10 atoms): 3.0 min (12 k-points, 5 steps) and 3.2 min (60 k-points, 3 steps) on 16 vCPUs (Intel Xeon).", "VASP, optB86b-vdW single point with band energies (10 atoms, 45 k-points, bands at 77 k-points): 4.1 min on 16 vCPUs (AMD EPYC).", "Together these used 3.0 vCPU-hours."]}}